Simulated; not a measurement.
{"formula": "UNi4P2", "space_group": "P4_2/mnm", "property": "plasma frequency and Fermi velocity", "method": {"name": "r²SCAN", "program": "The DFT code and BoltzTraP2 26.3.1", "known_error": "In our tests on 28 metals, its plasma frequencies missed the measured ones by 13% in the median and were mostly too high, most of all in the magnets Fe and FeSn, at 1.7 and 2.6 times the measured."}, "notes": ["BoltzTraP2 interpolated the bands from 504 irreducible k-points. The sums over the Fermi surface are at 300 K, without spin–orbit coupling. The plasma frequency is Drude's, unscreened. All electrons are taken to have one mean free path λ, which isn't calculated. Correlations that make electrons heavier are left out.", "In reality an actinide's 5f bands are much changed by spin–orbit coupling and by correlation, which are left out, so these figures are only a rough guide wherever those bands reach the Fermi level.", "These are the figures of the magnetic order that is given, and can change much with that order.", "The remaining notes are on the crystal's structure and ground state.", "A partly filled 5f shell has several states in r²SCAN, and a calculation can end in one that is up to 0.1 eV per atom above the lowest, with another gap and another ranking of the magnetic orders. In our tests, r²SCAN's volumes for metals with moments on uranium ran from 4% too small to 7% too large.", "DFT can miss strong correlation in the 5f bands of uranium, so the real states at the Fermi level may be quite different.", "r²SCAN can give a metal moments that are too large, or that the real one lacks, and can choose the wrong order."], "caution": "The crystal's structure or ground state is in some doubt; see the notes after the results.", "values": {"plasma_frequency_eV": 2.32, "rms_fermi_velocity_1e5_m_per_s": 1.9, "resistivity_times_mean_free_path_1e-16_ohm_m2": 19.7, "lowest_plasma_frequency_eV": 1.88, "highest_plasma_frequency_eV": 3.02, "resistivity_times_mean_free_path_along_best_axis_1e-16_ohm_m2": 13.6, "resistivity_times_mean_free_path_along_worst_axis_1e-16_ohm_m2": 25.3}, "structure": {"cell": {"a": 7.042, "c": 3.628}, "sites": [["U", "2a", 0, 0, 0], ["Ni", "8i", 0.1603, 0.588, 0], ["P", "4f", 0.2799, 0.2799, 0]], "relaxed_in": "r²SCAN", "starting_structure": "a calculated one from the Materials Project"}, "ground_state": {"method": "r²SCAN", "program": "dft", "energy_above_hull_meV_per_atom": 0, "magnetic_order": "antiferromagnetic"}, "notes_on_the_results": {"notes": ["The plasma frequency is 1.88 eV in the ab plane and 3.02 along c, with a root mean square of 2.32. On their own k-mesh, these sums have 0.73 states per eV and atom at the Fermi level.", "The resistivity times λ is 25.3 × 10⁻¹⁶ Ω m² in the ab plane and 13.6 along c, with a harmonic mean of 19.7.", "The remaining notes are on the crystal's structure and ground state.", "The ground state's moments on uranium are the spins alone, without the orbital moments that spin–orbit coupling brings. The real moments on uranium, and their order, may be quite different, and in many such metals they vanish."]}, "run_times": {"this_property": ["r²SCAN single point with band energies, 6 runs (14 atoms, 450 k-points, spin-polarised): from 70 s (bands at 81 k-points) to 2.0 min (bands at 320 k-points) on 16 vCPUs (AMD EPYC), summing to 9.3 min.", "BoltzTraP2, band interpolation and Boltzmann transport, 3 runs (14 atoms, 16 bands): from 5 s (81 irreducible k-points) to 9 s (504 irreducible k-points) on 4 vCPUs (AMD EPYC), summing to 20 s.", "Together these used 2.5 vCPU-hours."]}}